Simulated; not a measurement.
{"formula": "Ac2CuAlO6", "space_group": "P4/mmm", "property": "band gap", "method": {"name": "HSE06, without phonons or spin–orbit coupling, but for the values that name the coupling", "program": "dft", "known_error": "In our tests on nine magnetic oxides of copper, HSE06's gap was always wider than the measured one, by 1.4 eV on average."}, "notes": ["Whether the gap is direct is judged in the zone of the magnetic cell, which is twice as large as the crystal's primitive cell and folds its bands.", "That is with the moments along c, and is only an estimate, since a magnet's band edges may be other states in the two methods.", "The remaining notes are on the crystal's structure and ground state.", "r²SCAN can choose the wrong magnetic order, or give one to a crystal that really has none."], "values": {"band_gap_eV": 1.94, "gap_type": "indirect", "least_direct_gap_eV": 2.27, "band_gap_with_spin_orbit_eV": 1.94, "sizes_of_the_largest_moments_within_atomic_spheres_μB": {"Cu": 1.01, "O": 0.11}}, "structure": {"cell": {"a": 3.892, "c": 7.772}, "sites": [["Cu", "1a", 0, 0, 0], ["Al", "1b", 0, 0, 0.5], ["Ac", "2h", 0.5, 0.5, 0.2483], ["O", "2e", 0, 0.5, 0.5], ["O", "2f", 0, 0.5, 0], ["O", "2g", 0, 0, 0.2551]], "relaxed_in": "r²SCAN", "starting_structure": "a calculated one from the Alexandria database"}, "ground_state": {"method": "r²SCAN", "program": "dft", "energy_above_hull_meV_per_atom": 17, "band_gap_eV": 0.67, "band_gap_with_spin_orbit_eV": 0.66, "magnetic_order": "antiferromagnetic"}, "notes_on_the_results": {"notes": ["Spin–orbit coupling doesn't change the gap in r²SCAN on this structure, and so is taken not to change HSE06's."]}, "run_times": {"this_property": ["HSE06 single point with band energies (20 atoms, 32 k-points, bands at 5 k-points, spin-polarised): 59 s on 32 vCPUs (Intel Xeon)."]}}